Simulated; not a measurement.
{"formula": "MnPS3", "space_group": "C2/m", "property": "the band gap in LAK, TASK, mTASK or HLE17, semilocal stand-ins for a hybrid", "method": {"name": "a meta-GGA made for gaps, starting from the crystal as relaxed in r²SCAN+rVV10", "program": "VASP 6.6.1", "settings": {"functional": "TASK"}, "run_in": "TASK", "in_general": "Each meta-GGA is self-consistent on the ground state's structure and magnetic order, without spin–orbit coupling. Against measured gaps, our mean signed errors for s–p semiconductors and for insulators over 4.5 eV were: TASK +0.1 and −0.5 eV, mTASK +0.4 and +0.5, LAK −0.2 and −2.4, HLE17 −0.3 and −1.7, and r²SCAN −0.6 and −2.5. All were low for oxides with empty d shells, and TASK averaged −0.7 in oxides and fluorides. VASP gives the levels, and our own scripts find the band edges. Any check in GPAW calls Libxc through a wrapper of our own for LAK and HLE17, and makes some of its PAW files afresh."}, "structure": {"cell": {"a": 6.03, "b": 10.45, "c": 6.781, "beta": 107.02}, "sites": [["Mn", "4g", 0, 0.1673, 0], ["P", "4i", 0.4438, 0, 0.8305], ["S", "4i", 0.2558, 0, 0.248], ["S", "8j", 0.2449, 0.3373, 0.2497]], "relaxed_in": "r²SCAN+rVV10", "starting_structure": "a calculated one from the Materials Project"}, "values": {"band_gap_in_TASK_in_eV": 2.62, "excess_of_the_least_direct_gap_over_the_band_gap_in_TASK_in_eV": 0.06}, "notes_on_the_results": {"notes": ["Band gap in TASK, by VASP, on the structure and in the magnetic order that r²SCAN+rVV10 gave: 2.62 eV, indirect, from a point near k = (0.38, 1, −0.3) to a point near k = (0.66, 0, −0.38). The least direct gap is 2.68 eV, at a point near k = (0.34, 1, −0.37). Here k is in the reciprocal axes of the conventional cell.", "Band gap in r²SCAN+rVV10 itself, by our DFT code in the ground state: 1.88 eV, indirect, from a point near k = (0.4, 1, −0.31) to a point near k = (0.65, 0, −0.39).", "Moments within atomic spheres in TASK: Mn 4.49 μB (r²SCAN+rVV10 has 4.33)."]}, "run_times": {"this_calculation": ["VASP, TASK ground state and band-edge search, including its r²SCAN start (10 atoms, 48 k-points, spin-polarised): 16 min on 16 vCPUs (Intel Xeon)."]}}